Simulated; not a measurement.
{"series": "W on Ga's site in different crystals", "what_changes": "the host, in order of its band gap", "about": "These values are gathered from the members' own records, and the series may have further members that aren't given here. A pair of members is compared in the methods that have both. The methods disagree on it if two put it in opposite orders, each by more than any stated margin, and it's otherwise too close to tell if one is within that margin. Signs are counted likewise. A percentage is null where the mean size is within the margin. Agreement between methods doesn't show that they're right.", "quantities": [{"quantity": "the donor level, at which it stops being positive, in eV below the conduction-band bottom", "methods_and_checks": ["Each member is one guest atom in a supercell at one k-point, corrected for the cell's size, and usually by a larger cell in r²SCAN, which in narrow gaps has four. With VASP its structures were searched for in PBEsol and relaxed in r²SCAN, with rVV10 where that is named. The hybrids HSE06 and DD-RSH-CAM, in our DFT code, start mainly from those and from each other's, and r²SCAN's levels are set against HSE06's band edges, so the three aren't independent. Spin–orbit coupling is left out. Where an element has several sites, members may be on different ones. A value that isn't settled is left out, and the members' own records have further doubts. On 104 measured levels r²SCAN was 14% of the gap off on average, which passed our mark. It missed on 3d metals on a site and in Ge. On 105 measured levels HSE06 was 13% of the gap off on average, which passed our mark. It missed on 3d metals on a site, on interstitials and in Ge. On 98 measured levels DD-RSH-CAM was 16% of the gap off on average, which passed our mark. It missed on 3d metals on a site, on interstitials, in Ge, on single acceptors, on interstitial hydrogen and on 3d metals. The tests of the method as it's run here weren't blind: the calculation, and our rules for which values count, were refined after results on those cases had been seen, though nothing was fitted to them. In earlier blind tests against measurement, all three passed our mark on hydrogen and missed it on single donors, and r²SCAN passed it on 3d metals and missed it on single acceptors. A level in the gap is never negative, so the tally of signs says nothing here."], "members": [{"member": "GaSb (F-43m)", "r²SCAN+rVV10": 0.35, "HSE06": 0.46, "DD-RSH-CAM": 0.59}, {"member": "GaAlSb2 (P-4m2)", "r²SCAN+rVV10": 0.41, "HSE06": 0.46, "DD-RSH-CAM": 0.57}, {"member": "GaAs (F-43m)", "r²SCAN": 0.46, "HSE06": 0.46, "DD-RSH-CAM": 0.67}, {"member": "Ga7AlAs8 (F-43m)", "r²SCAN": 0.54, "HSE06": 0.52, "DD-RSH-CAM": 0.67}, {"member": "Ga3AlAs4 (P-43m)", "r²SCAN": 0.69, "HSE06": 0.69, "DD-RSH-CAM": 0.83}, {"member": "GaAlAs2 (P-4m2)", "r²SCAN": 0.71, "HSE06": 0.72, "DD-RSH-CAM": 0.8}, {"member": "ZnInGaO4 (R3m)", "note": "None is counted, though there may be one, in r²SCAN. It isn't settled in HSE06 and DD-RSH-CAM."}, {"member": "GaP (F-43m)", "r²SCAN": 1.23, "HSE06": 1.23, "DD-RSH-CAM": 1.18}, {"member": "Ga3AlP4 (P-43m)", "r²SCAN": 1.12, "HSE06": 1.12, "DD-RSH-CAM": 1.09}, {"member": "GaAl3P4 (P-43m)", "r²SCAN": 0.7, "HSE06": 0.76, "DD-RSH-CAM": 0.87}, {"member": "Ga2O3 (C2/m)", "r²SCAN": 0.2, "HSE06": 0.18, "DD-RSH-CAM": 0.83}, {"member": "Ga2O3 (R-3c)", "r²SCAN": 0.43, "HSE06": 0.44, "DD-RSH-CAM": 0.98}, {"member": "GaAl7N8 (Cm)", "r²SCAN": 1.17, "HSE06": 1.24, "DD-RSH-CAM": 1.44}], "agreement": {"margin": 0.05, "all methods": {"on_each_member's_sign": {"agree": 12, "disagree": 0}, "on_each_pair's_order": {"agree": 43, "disagree": 9, "too_close_to_tell": 14}}, "DD-RSH-CAM against HSE06": {"on_each_member's_sign": {"agree": 12, "disagree": 0}, "on_each_pair's_order": {"agree": 44, "disagree": 8, "too_close_to_tell": 14}, "mean_difference": 0.187, "mean_absolute_difference_as_percent_of_the_mean_size": 29.0, "mean_absolute_difference_in_changes_between_members_as_percent_of_their_mean_size": 55.4}, "r²SCAN against HSE06": {"on_each_member's_sign": {"agree": 10, "disagree": 0}, "on_each_pair's_order": {"agree": 39, "disagree": 0, "too_close_to_tell": 6}, "mean_difference": -0.011, "mean_absolute_difference_as_percent_of_the_mean_size": 2.6, "mean_absolute_difference_in_changes_between_members_as_percent_of_their_mean_size": 7.6}, "r²SCAN+rVV10 against HSE06": {"on_each_member's_sign": {"agree": 2, "disagree": 0}, "on_each_pair's_order": {"agree": 0, "disagree": 0, "too_close_to_tell": 1}, "mean_difference": -0.08, "mean_absolute_difference_as_percent_of_the_mean_size": 17.4, "mean_absolute_difference_in_changes_between_members_as_percent_of_their_mean_size": null}}}, {"quantity": "the acceptor level, at which it turns negative, in eV above the valence-band top", "methods_and_checks": ["Each member is one guest atom in a supercell at one k-point, corrected for the cell's size, and usually by a larger cell in r²SCAN, which in narrow gaps has four. With VASP its structures were searched for in PBEsol and relaxed in r²SCAN, with rVV10 where that is named. The hybrids HSE06 and DD-RSH-CAM, in our DFT code, start mainly from those and from each other's, and r²SCAN's levels are set against HSE06's band edges, so the three aren't independent. Spin–orbit coupling is left out. Where an element has several sites, members may be on different ones. A value that isn't settled is left out, and the members' own records have further doubts. On 104 measured levels r²SCAN was 14% of the gap off on average, which passed our mark. It missed on 3d metals on a site and in Ge. On 105 measured levels HSE06 was 13% of the gap off on average, which passed our mark. It missed on 3d metals on a site, on interstitials and in Ge. On 98 measured levels DD-RSH-CAM was 16% of the gap off on average, which passed our mark. It missed on 3d metals on a site, on interstitials, in Ge, on single acceptors, on interstitial hydrogen and on 3d metals. The tests of the method as it's run here weren't blind: the calculation, and our rules for which values count, were refined after results on those cases had been seen, though nothing was fitted to them. In earlier blind tests against measurement, all three passed our mark on hydrogen and missed it on single donors, and r²SCAN passed it on 3d metals and missed it on single acceptors. A level in the gap is never negative, so the tally of signs says nothing here."], "members": [{"member": "GaSb (F-43m)", "r²SCAN+rVV10": 0.66, "HSE06": 0.75, "DD-RSH-CAM": 0.77}, {"member": "GaAlSb2 (P-4m2)", "note": "None was found in r²SCAN+rVV10.", "HSE06": 0.99, "DD-RSH-CAM": 1.02}, {"member": "GaAs (F-43m)", "r²SCAN": 1.24, "HSE06": 1.31, "DD-RSH-CAM": 1.4}, {"member": "Ga7AlAs8 (F-43m)", "r²SCAN": 1.3, "HSE06": 1.39, "DD-RSH-CAM": 1.42}, {"member": "Ga3AlAs4 (P-43m)", "r²SCAN": 1.51, "HSE06": 1.58, "DD-RSH-CAM": 1.6}, {"member": "GaAlAs2 (P-4m2)", "r²SCAN": 1.73, "HSE06": 1.75, "DD-RSH-CAM": 1.78}, {"member": "ZnInGaO4 (R3m)", "note": "None is counted, though there may be one, in each method."}, {"member": "GaP (F-43m)", "r²SCAN": 1.46, "HSE06": 1.52, "DD-RSH-CAM": 1.59}, {"member": "Ga3AlP4 (P-43m)", "r²SCAN": 1.77, "HSE06": 1.83, "DD-RSH-CAM": 1.9}, {"member": "GaAl3P4 (P-43m)", "r²SCAN": 2.16, "HSE06": 2.07, "DD-RSH-CAM": 2.21}, {"member": "GaN (P6_3mc)", "note": "None is counted, though there may be one, in each method."}, {"member": "Ga2O3 (C2/m)", "note": "None was found in each method."}, {"member": "Ga2O3 (R-3c)", "note": "None was found in HSE06 and DD-RSH-CAM. None is counted, though there may be one, in r²SCAN."}, {"member": "GaAl7N8 (Cm)", "note": "It is (0/−2) in DD-RSH-CAM.", "r²SCAN": 4.72, "HSE06": 4.65, "DD-RSH-CAM": 5.38}], "agreement": {"margin": 0.05, "all methods": {"on_each_member's_sign": {"agree": 10, "disagree": 0}, "on_each_pair's_order": {"agree": 42, "disagree": 0, "too_close_to_tell": 3}}, "DD-RSH-CAM against HSE06": {"on_each_member's_sign": {"agree": 10, "disagree": 0}, "on_each_pair's_order": {"agree": 43, "disagree": 0, "too_close_to_tell": 2}, "mean_difference": 0.123, "mean_absolute_difference_as_percent_of_the_mean_size": 6.9, "mean_absolute_difference_in_changes_between_members_as_percent_of_their_mean_size": 16.6}, "r²SCAN against HSE06": {"on_each_member's_sign": {"agree": 8, "disagree": 0}, "on_each_pair's_order": {"agree": 26, "disagree": 0, "too_close_to_tell": 2}, "mean_difference": -0.0263, "mean_absolute_difference_as_percent_of_the_mean_size": 3.3, "mean_absolute_difference_in_changes_between_members_as_percent_of_their_mean_size": 7.6}}}, {"quantity": "formation energy from the elements at 0 K, with the Fermi level in mid-gap, in eV", "methods_and_checks": ["The guest comes from its element at 0 K, and any atom that it replaces returns to its own, so no compound limits their chemical potentials. The Fermi level is in the middle of HSE06's gap, and each method has its own lowest charge there. The elements have r²SCAN's structures and magnetic orders in each method, but for weak moments and moves worth under 0.05 eV, and any change that r²SCAN found in a larger supercell is added in each. Unless it's noted otherwise, the r²SCAN and rev-vdW-DF2 values are VASP's, shifted by our DFT code's difference from it on single points in r²SCAN. The HSE06 value comes from the same code and supercells as its levels, with no dispersion forces. The rev-vdW-DF2 value comes from single points in VASP on r²SCAN's structures and spins, at each charge within 0.5 eV of the lowest in r²SCAN. HSE06's and rev-vdW-DF2's formation energies haven't been checked against measurements."], "members": [{"member": "GaSb (F-43m)", "note": "The charge in mid-gap is +1 in r²SCAN+rVV10, 0 in HSE06, +1 in rev-vdW-DF2. HSE06's value rests on elemental W, and a hybrid is poorly suited to a metal with partly filled d bands.", "r²SCAN+rVV10": 3.98, "HSE06": 4.16, "rev-vdW-DF2": 4.08}, {"member": "GaAlSb2 (P-4m2)", "note": "HSE06's value rests on elemental W, and a hybrid is poorly suited to a metal with partly filled d bands.", "r²SCAN+rVV10": 4.0, "HSE06": 4.18, "rev-vdW-DF2": 4.1}, {"member": "GaAs (F-43m)", "note": "HSE06's value rests on elemental W, and a hybrid is poorly suited to a metal with partly filled d bands.", "r²SCAN": 3.37, "HSE06": 3.57, "rev-vdW-DF2": 3.54}, {"member": "Ga7AlAs8 (F-43m)", "note": "HSE06's value rests on elemental W, and a hybrid is poorly suited to a metal with partly filled d bands.", "r²SCAN": 3.36, "HSE06": 3.56, "rev-vdW-DF2": 3.5}, {"member": "Ga3AlAs4 (P-43m)", "note": "HSE06's value rests on elemental W, and a hybrid is poorly suited to a metal with partly filled d bands.", "r²SCAN": 3.47, "HSE06": 3.64, "rev-vdW-DF2": 3.66}, {"member": "GaAlAs2 (P-4m2)", "note": "HSE06's value rests on elemental W, and a hybrid is poorly suited to a metal with partly filled d bands.", "r²SCAN": 3.51, "HSE06": 3.7, "rev-vdW-DF2": 3.68}, {"member": "ZnInGaO4 (R3m)", "note": "HSE06's value rests on elemental W, and a hybrid is poorly suited to a metal with partly filled d bands. The shift of VASP's values is 0.49 eV downwards.", "r²SCAN": -0.77, "HSE06": -0.52, "rev-vdW-DF2": -0.87}, {"member": "GaP (F-43m)", "note": "HSE06's value rests on elemental W, and a hybrid is poorly suited to a metal with partly filled d bands.", "r²SCAN": 3.02, "HSE06": 3.23, "rev-vdW-DF2": 3.04}, {"member": "Ga3AlP4 (P-43m)", "note": "The charge in mid-gap is +1 in r²SCAN, +1 in HSE06, 0 in rev-vdW-DF2. HSE06's value rests on elemental W, and a hybrid is poorly suited to a metal with partly filled d bands.", "r²SCAN": 3.17, "HSE06": 3.36, "rev-vdW-DF2": 3.24}, {"member": "GaAl3P4 (P-43m)", "note": "HSE06's value rests on elemental W, and a hybrid is poorly suited to a metal with partly filled d bands.", "r²SCAN": 3.08, "HSE06": 3.27, "rev-vdW-DF2": 3.29}, {"member": "GaN (P6_3mc)", "note": "HSE06's value rests on elemental W, and a hybrid is poorly suited to a metal with partly filled d bands. The shift of VASP's values is 0.20 eV downwards.", "r²SCAN": 2.14, "HSE06": 2.29, "rev-vdW-DF2": 2.26}, {"member": "Ga2O3 (C2/m)", "note": "HSE06's value rests on elemental W, and a hybrid is poorly suited to a metal with partly filled d bands. The shift of VASP's values is 0.29 eV downwards.", "r²SCAN": -0.27, "HSE06": -0.22, "rev-vdW-DF2": -0.27}, {"member": "Ga2O3 (R-3c)", "note": "HSE06's value rests on elemental W, and a hybrid is poorly suited to a metal with partly filled d bands. The shift of VASP's values is 0.42 eV downwards.", "r²SCAN": -0.8, "HSE06": -0.54, "rev-vdW-DF2": -0.92}, {"member": "GaAl7N8 (Cm)", "note": "HSE06's value rests on elemental W, and a hybrid is poorly suited to a metal with partly filled d bands.", "r²SCAN": 3.26, "HSE06": 3.33, "rev-vdW-DF2": 3.44}], "agreement": {"margin": 0.1, "all methods": {"on_each_member's_sign": {"agree": 14, "disagree": 0}, "on_each_pair's_order": {"agree": 78, "disagree": 0, "too_close_to_tell": 13}}, "rev-vdW-DF2 against HSE06": {"on_each_member's_sign": {"agree": 14, "disagree": 0}, "on_each_pair's_order": {"agree": 78, "disagree": 0, "too_close_to_tell": 13}, "mean_difference": -0.0886, "mean_absolute_difference_as_percent_of_the_mean_size": 3.9, "mean_absolute_difference_in_changes_between_members_as_percent_of_their_mean_size": 8.4}, "r²SCAN against HSE06": {"on_each_member's_sign": {"agree": 12, "disagree": 0}, "on_each_pair's_order": {"agree": 55, "disagree": 0, "too_close_to_tell": 11}, "mean_difference": -0.178, "mean_absolute_difference_as_percent_of_the_mean_size": 6.8, "mean_absolute_difference_in_changes_between_members_as_percent_of_their_mean_size": 3.9}, "r²SCAN+rVV10 against HSE06": {"on_each_member's_sign": {"agree": 2, "disagree": 0}, "on_each_pair's_order": {"agree": 0, "disagree": 0, "too_close_to_tell": 1}, "mean_difference": -0.18, "mean_absolute_difference_as_percent_of_the_mean_size": 4.3, "mean_absolute_difference_in_changes_between_members_as_percent_of_their_mean_size": null}}}]}